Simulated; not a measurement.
{"title": "HF breaking the Si–Ge dimer bond of (*Ge)₂(*GeH)SiH, on Si₀.₅Ge₀.₅(100)-(2×1), with one H on each dimer atom, at site 4", "sort": "cleavage of a dimer bond", "process": "chemical etching, by neutral molecules or atoms in a vacuum, with no ions, light or solvent", "equation": "(*Ge)₂(*GeH)SiH + HF(g) → (*Ge)₂SiHF + *GeH₂", "notation": "A star marks an atom that is bound to the rest of the solid, a dot a dangling bond, and (g) one molecule or atom in the gas.", "surface": "Si₀.₅Ge₀.₅(100)-(2×1), with one H on each dimer atom.", "molecules": ["HF, hydrogen fluoride"], "series": [{"series": "A molecule breaks one of a surface atom's bonds (the proton's relay: none; the surface: Si₀.₅Ge₀.₅(100)-(2×1), with one H on each dimer atom; the site: 4; the bond: to *GeH (a dimer bond); the atom's end groups: H; the atom's bonds to the solid: 3)", "what_changes": "the etchant", "here": "HF"}, {"series": "A molecule breaks one of a surface atom's bonds (the etchant: HF; the proton's relay: none; the surface: Si₀.₅Ge₀.₅(100)-(2×1), with one H on each dimer atom; the site: 4; the atom's end groups: H; the atom's bonds to the solid: 3; the kind of bond: one to the solid)", "what_changes": "the bond", "here": "to *GeH (a dimer bond)"}, {"series": "A molecule breaks one of a surface atom's bonds (the etchant: HF; the proton's relay: none; the surface: Si₀.₅Ge₀.₅(100)-(2×1), with one H on each dimer atom; the site: 4; the bond: to *GeH (a dimer bond); the atom's bonds to the solid: 3)", "what_changes": "the atom's end groups", "here": "H"}, {"series": "A molecule breaks one of a surface atom's bonds (the etchant: HF; the proton's relay: none; the atom's end groups: H; the atom's bonds to the solid: 3; the kind of bond: one to the solid)", "what_changes": "the surface and its site, and where an atom has unlike bonds the one that breaks", "here": "Si₀.₅Ge₀.₅(100)-(2×1), with one H on each dimer atom; site 4; (*Ge)₂(*GeH)SiH; bond to *GeH (a dimer bond)"}], "method": {"slab": "The slab was cut from the bulk crystal, with 7 atomic layers and an H-capped back. The lowest 2 layers and their H are held. For this record DFT relaxed all but the 32 held atoms of the slab's 80 (Ge₂₈Si₂₈H₂₄), in a periodic cell of 11.07 by 11.07 Å at 90° (1.22 nm²) that is 25 Å high.", "dft": "Plane-wave PAW DFT, with a cutoff of 570 eV (around which the plane waves fade out), a 2×2 mesh of k-points shifted from Γ by 0.5 and 0.5 of a step, Gaussian smearing of 0.01 eV and a dipole correction. Each gas is one molecule in a box, at the same cutoff. Structures were converged on r²SCAN+rVV10's own forces, to 0.03 eV/Å unless a doubt says otherwise, by our optimiser, in which a learned potential only chooses the next point. Each energy is then a single point with a search for lower electronic states, magnetic ones included. The values in HSE06-D3(BJ), rev-vdW-DF2, RPBE and ωB97M-V are such single points on r²SCAN+rVV10's structures, and not those methods' own minima or saddles. RPBE has no dispersion term, so can put a state that dispersion binds, as it does a large adsorbed molecule, far too high.", "search": "Paths were searched with the potential PET-MAD (PET-MAD-S 1.6, learned from r²SCAN without spin), with D3(BJ) added. From 1 choice of reacting atoms it relaxed 102 poses with the bonds half made, tried to climb from 8 of them to saddles, and drove the bonds from 10 other starts, and found 14 paths, repeats included. 4 of the lowest paths were then tried in DFT. The record gives one that runs downhill from the gas if there is one, and otherwise the lowest, preferring those without side reactions. Each saddle has a negative curvature in DFT, and was followed down on both sides. A lower path, or another reaction altogether, may exist. Any barrier between the gas and the path's start wasn't searched for in DFT. Beside those counts, a second search from 27 new starts, with another learned potential, offered DFT one further path. The lowest product was also sought by a second search, from new starts.", "zero_point_terms": "They are harmonic, from the vibrations of 10 atoms at and around the reacting bonds, with all the others held.", "warnings": "The optimiser's points go through the program's interface for dynamics, which can warn of a trajectory's energy whenever the search jumps to an unrelated structure. A real change of electronic state at a given structure shows against its single point, and is then listed as a doubt."}, "known_errors": ["Where 17 saddles from the same search were set against experiments, mostly for small molecules on silicon and metals, r²SCAN+rVV10's energy from the gas was off by 0.38 eV on average (70% of their mean size), and too low in 16. Against seven measured activation energies of eliminations from silanes, halodisilanes and germanes in the gas, r²SCAN+rVV10 with zero-point terms was off by 0.18 eV on average (8%), and missed our mark on the changes between like reactions (0.28 eV off, or about 100% of their mean size). On those molecules ωB97M-V (7%) and CCSD(T) (5%) met our marks. The highest step of one atom's removal didn't predict the measured activation energies of eight whole etches of Si and SiO₂, and missed our mark. Three of those, all by halogens or their atoms, had a stage for which no path to a stable product was found, and the other five were off by 0.8 eV on average (about 80%).", "In a random 44 steps with a whole barrier, a harder search from another seed moved that by a mean 0.04 eV (3%), and lowered no highest saddle by over 0.05 eV, but in two it found only a barrier 0.3 or 0.5 eV (5 or 48%) higher. Of eight with a partial or stray path, it lowered one by 1.05 eV (75% of those barriers' mean). Of 11 with no barrier, it gave a saddle in one. ", "Energies are electronic ones, extrapolated to no smearing, with no zero-point, thermal or entropy terms and no spin–orbit coupling. They hold for this slab and coverage, and the slab's size wasn't varied for this case."], "doubts": ["The alloy is one random arrangement, with each layer half Ge and every dimer Si–Ge, whereas Ge gathers at a real face."], "reacting_bonds": {"mechanism_searched": "The reacting Si atom gains F, and the Ge atom from which it parts gains H.", "site_and_mechanism": "directly", "bonds_to_form": ["Si53–F81", "Ge50–H82"], "bonds_to_break": ["F81–H82", "Si53–Ge50"]}, "outcome": "One saddle was found on the path.", "values": [{"quantity": "barrier", "definition": "The energy of the saddle less that of the adsorbed complex. The path itself starts 0.05 eV above the latter, and no barrier between those two was calculated.", "eV": {"r²SCAN+rVV10": 1.45, "HSE06-D3(BJ)": 1.54, "rev-vdW-DF2": 1.32, "RPBE": 1.4, "ωB97M-V": 1.61}, "agreement": "The slab's 4 methods with dispersion span 0.29 eV, or 20% of r²SCAN+rVV10's value.", "zero_point_term_to_add_eV": {"r²SCAN+rVV10": -0.06}}, {"quantity": "saddle's energy from the gas", "definition": "The energy of the saddle less that of the reactants apart. It's negative where the saddle lies below the gas's level.", "eV": {"r²SCAN+rVV10": 1.22, "HSE06-D3(BJ)": 1.36, "rev-vdW-DF2": 1.14, "RPBE": 1.44, "ωB97M-V": 1.4}, "agreement": "The slab's 4 methods with dispersion agree on the sign, and span 0.26 eV, or 21% of r²SCAN+rVV10's value. RPBE, without dispersion, has the same sign as r²SCAN+rVV10.", "zero_point_term_to_add_eV": {"r²SCAN+rVV10": -0.02}}, {"quantity": "reverse barrier", "definition": "The energy of the saddle less that of the path's end.", "eV": {"r²SCAN+rVV10": 2.38, "HSE06-D3(BJ)": 2.35, "rev-vdW-DF2": 2.17, "RPBE": 2.1, "ωB97M-V": 2.59}, "agreement": "The slab's 4 methods with dispersion span 0.42 eV, or 18% of r²SCAN+rVV10's value.", "zero_point_term_to_add_eV": {"r²SCAN+rVV10": -0.04}}, {"quantity": "largest rise", "definition": "Each method's own largest rise from one state to a later one, between the reactants and the products, among the states that it calculated. In r²SCAN+rVV10 it's from the adsorbed complex to the saddle.", "eV": {"r²SCAN+rVV10": 1.45, "HSE06-D3(BJ)": 1.54, "rev-vdW-DF2": 1.32, "RPBE": 1.44, "ωB97M-V": 1.61}, "agreement": "The slab's 4 methods with dispersion span 0.29 eV, or 20% of r²SCAN+rVV10's value.", "zero_point_term_to_add_eV": {"r²SCAN+rVV10": -0.06}}, {"quantity": "adsorption energy", "definition": "The energy of the adsorbed complex less that of the reactants apart. It's negative where the gas binds, before it reacts. Only places near the reacting sites were searched.", "eV": {"r²SCAN+rVV10": -0.23, "HSE06-D3(BJ)": -0.19, "rev-vdW-DF2": -0.18, "RPBE": 0.04, "ωB97M-V": -0.21}, "agreement": "The slab's 4 methods with dispersion agree on the sign, and span 0.05 eV, or 22% of r²SCAN+rVV10's value. RPBE, without dispersion, has the opposite sign to r²SCAN+rVV10.", "zero_point_term_to_add_eV": {"r²SCAN+rVV10": 0.04}}, {"quantity": "reaction energy", "definition": "The energy of the path's end less that of the reactants apart. It's negative where the step releases energy. The product is the minimum in which this path ends, and may not be the lowest.", "eV": {"r²SCAN+rVV10": -1.16, "HSE06-D3(BJ)": -0.99, "rev-vdW-DF2": -1.03, "RPBE": -0.66, "ωB97M-V": -1.19}, "agreement": "The slab's 4 methods with dispersion agree on the sign, and span 0.20 eV, or 17% of r²SCAN+rVV10's value. RPBE, without dispersion, has the same sign as r²SCAN+rVV10.", "zero_point_term_to_add_eV": {"r²SCAN+rVV10": 0.03}}], "rate_constants": {"about": "log₁₀ of rates in s⁻¹ over one saddle at one site, by harmonic transition-state theory. Each takes its method's energies, and r²SCAN+rVV10's quantum vibrations of the atoms that the zero-point terms cover, with those under 50 cm⁻¹ raised to that. The spread is that of the methods with dispersion. It isn't the whole error, since tunnelling, other paths, anharmonic motion and the other atoms' entropy are left out. None is given where a barrier is too low for the theory, or from a molecule that the method binds by under 3kT. They haven't been checked against measurements, and aren't rates of growth or etching.", "tables": [{"of": "From the gas over the saddle. It's for a free site and an ideal gas at 1 Torr, and holds while adsorbed molecules mostly desorb again. None is given where they would mostly fill the site.", "rates": [{"celsius": 25, "log10_per_second": {"r²SCAN+rVV10": -16.8, "HSE06-D3(BJ)": -19.1, "rev-vdW-DF2": -15.4, "RPBE": -20.5, "ωB97M-V": -19.8}, "spread_in_decades": 4.4}, {"celsius": 250, "log10_per_second": {"r²SCAN+rVV10": -8.1, "HSE06-D3(BJ)": -9.4, "rev-vdW-DF2": -7.3, "RPBE": -10.2, "ωB97M-V": -9.9}, "spread_in_decades": 2.6}, {"celsius": 600, "log10_per_second": {"r²SCAN+rVV10": -3.4, "HSE06-D3(BJ)": -4.2, "rev-vdW-DF2": -2.9, "RPBE": -4.7, "ωB97M-V": -4.5}, "spread_in_decades": 1.6}]}, {"of": "From the adsorbed complex over the saddle. The molecule can desorb instead, so this doesn't rank gases by how readily they react.", "rates": [{"celsius": 25, "log10_per_second": {"r²SCAN+rVV10": -11.3, "HSE06-D3(BJ)": -12.8, "rev-vdW-DF2": -9.1, "RPBE": null, "ωB97M-V": -13.9}, "spread_in_decades": 4.8}, {"celsius": 250, "log10_per_second": {"r²SCAN+rVV10": -1.3, "HSE06-D3(BJ)": -2.1, "rev-vdW-DF2": 0.0, "RPBE": null, "ωB97M-V": -2.8}, "spread_in_decades": 2.8}]}, {"of": "Backwards from the path's end over the saddle.", "rates": [{"celsius": 25, "log10_per_second": {"r²SCAN+rVV10": -26.8, "HSE06-D3(BJ)": -26.3, "rev-vdW-DF2": -23.2, "RPBE": -22.1, "ωB97M-V": -30.4}, "spread_in_decades": 7.2}, {"celsius": 250, "log10_per_second": {"r²SCAN+rVV10": -9.7, "HSE06-D3(BJ)": -9.4, "rev-vdW-DF2": -7.6, "RPBE": -7.0, "ωB97M-V": -11.7}, "spread_in_decades": 4.1}, {"celsius": 600, "log10_per_second": {"r²SCAN+rVV10": -0.5, "HSE06-D3(BJ)": -0.3, "rev-vdW-DF2": 0.7, "RPBE": 1.1, "ωB97M-V": -1.7}, "spread_in_decades": 2.4}]}]}, "notes": ["A separate search over sites and conformers found no product of this equation alone that lies more than 0.05 eV below this path's."], "states": {"about": "All of these are r²SCAN+rVV10's, unless a key names another method. An atom's number is its place in the cell, and a bonded neighbour is any atom within about 1.3 times the sum of the covalent radii, which at a saddle can be a mere contact. Energies count from the surface before the step, with any arriving gas far away. An imaginary wavenumber is from DFT's curvature along a direction that the optimiser's model gave, so its size is a lower limit. Stiff vibrations are the harmonic ones above 1300 cm⁻¹, of the atoms around the reacting bonds alone. Bader's charges are left out where their basins were doubtful, and on a slab with covalent bonds between like atoms, where their signs can mislead. Löwdin's are on another scale, and are too positive by the electrons that their orbitals miss, as their mean shows. A slab's gap and edges are those of the whole thin slab at its k-points, surface states and underside included, so they aren't the material's own. Those points omit Γ, so they can overstate even the slab's gap, and serve only to compare states. Where a molecule has no bound empty level, its LUMO is a state of its box. The dipole is the whole cell's, and is positive where its positive end is on top.", "in_order": [{"state": "the surface before the step", "is": "a minimum", "lengths_Å": {"Si53–Ge50": 2.44}, "stiff_vibrations_per_cm": [2062, 2162], "bonded_neighbours_Å": {"Ge50": "H74 1.54, Si47 2.40, Si42 2.41, Si53 2.44", "Si53": "H77 1.49, Ge46 2.38, Ge45 2.39, Ge50 2.44"}, "loewdin_charges_e": {"Ge50": 0.02, "Si53": 0.23, "mean of all atoms": 0.03}, "gap_eV": {"r²SCAN+rVV10": 1.68, "HSE06-D3(BJ)": 2.07}, "band_edges_from_the_vacuum_eV": {"r²SCAN+rVV10": {"highest_filled": -5.06, "lowest_empty": -3.38}, "HSE06-D3(BJ)": {"highest_filled": -5.27, "lowest_empty": -3.2}}, "dipole_e_Å": 0.01}, {"state": "the arriving gas", "is": "a molecule of HF", "lengths_Å": {"F81–H82": 0.92}, "stiff_vibrations_per_cm": [4095], "bonded_neighbours_Å": {"F81": "H82 0.92", "H82": "F81 0.92"}, "loewdin_charges_e": {"F81": -0.46, "H82": 0.53, "mean of all atoms": 0.04}, "homo_lumo_gap_eV": {"r²SCAN+rVV10": 9.73, "HSE06-D3(BJ)": 10.74}}, {"state": "the adsorbed complex", "is": "a minimum off the path, the lowest that was found with the gas whole, which may lie at another site", "energy_eV": -0.23, "lengths_Å": {"F81–H82": 0.93, "H82–H77": 1.77, "H82–Si53": 2.69}, "stiff_vibrations_per_cm": [2058, 2068, 3829], "bonded_neighbours_Å": {"Si53": "H77 1.51, Ge46 2.38, Ge45 2.39, Ge50 2.44", "H77": "Si53 1.51", "F81": "H82 0.93", "H82": "F81 0.93"}, "loewdin_charges_e": {"Si53": 0.21, "H77": -0.09, "F81": -0.45, "H82": 0.49, "mean of all atoms": 0.03}, "gap_eV": {"r²SCAN+rVV10": 1.67, "HSE06-D3(BJ)": 2.07}, "dipole_e_Å": -0.02}, {"state": "the path's start", "is": "a minimum", "energy_eV": -0.18, "lengths_Å": {"Si53–F81": 3.51, "Ge50–H82": 2.71, "F81–H82": 0.93, "Si53–Ge50": 2.45}}, {"state": "the saddle", "is": "a saddle", "energy_eV": 1.22, "lengths_Å": {"Si53–F81": 2.08, "Ge50–H82": 2.05, "F81–H82": 1.01, "Si53–Ge50": 3.07}, "angles_deg": {"H82–F81–Si53": 85, "Ge50–Si53–F81": 69, "F81–H82–Ge50": 160, "Si53–Ge50–H82": 47}, "imaginary_wavenumber_per_cm": 304, "stiff_vibrations_per_cm": [1971, 2131, 2338], "bonded_neighbours_Å": {"Ge50": "H74 1.56, Si47 2.39, Si42 2.40", "Si53": "H77 1.49, F81 2.08, Ge45 2.38, Ge46 2.38", "F81": "H82 1.01, Si53 2.08", "H82": "F81 1.01"}, "loewdin_charges_e": {"Ge50": -0.18, "Si53": 0.48, "F81": -0.39, "H82": 0.39, "mean of all atoms": 0.03}, "gap_eV": {"r²SCAN+rVV10": 1.65, "HSE06-D3(BJ)": 2.06}, "dipole_e_Å": -0.03}, {"state": "the path's end", "is": "a minimum", "energy_eV": -1.16, "lengths_Å": {"Si53–F81": 1.61, "Ge50–H82": 1.53, "F81–H82": 2.4, "Si53–Ge50": 4.25}, "stiff_vibrations_per_cm": [2067, 2138, 2165], "bonded_neighbours_Å": {"Ge50": "H82 1.53, H74 1.54, Si47 2.39, Si42 2.40", "Si53": "H77 1.49, F81 1.61, Ge46 2.37, Ge45 2.38", "F81": "Si53 1.61", "H82": "Ge50 1.53"}, "loewdin_charges_e": {"Ge50": 0.12, "Si53": 0.85, "F81": -0.48, "H82": 0.0, "mean of all atoms": 0.03}, "gap_eV": {"r²SCAN+rVV10": 1.7, "HSE06-D3(BJ)": 2.1}, "dipole_e_Å": -0.08}]}, "structures": {"about": "Positions in Å of the reacting groups and the atoms that hold them, with the vacuum along +z. The minima and saddles are r²SCAN+rVV10's. The slab is periodic in its plane, so two bonded atoms may be printed a cell apart.", "the path's start": "Si42 6.98 6.83 13.85; Ge45 9.63 4.23 13.86; Ge46 12.36 6.99 13.92; Si47 9.79 9.62 13.90; Ge50 8.82 7.78 15.08; Si53 10.54 6.04 15.13; H74 8.40 8.16 16.53; H77 10.89 5.68 16.53; F81 8.21 5.73 17.74; H82 8.28 6.62 17.47", "the saddle": "Si42 7.00 6.86 13.86; Ge45 9.61 4.21 13.83; Ge46 12.36 7.02 13.90; Si47 9.77 9.60 13.93; Ge50 8.73 7.86 15.18; Si53 10.89 5.68 15.20; H74 8.03 8.53 16.40; H77 11.80 4.83 16.02; F81 10.02 5.90 17.08; H82 9.48 6.62 16.64", "the path's end": "Si42 6.95 6.88 13.86; Ge45 9.66 4.19 13.85; Ge46 12.38 6.97 13.94; Si47 9.75 9.66 13.92; Ge50 8.22 8.38 15.23; Si53 11.21 5.36 15.22; H74 7.21 9.37 15.83; H77 12.22 4.36 15.69; F81 10.54 5.93 16.57; H82 8.89 7.67 16.40"}, "run_times": ["search for the step's paths with the learned potential PET-MAD and D3(BJ) (82 atoms): 1,440 s on 16 vCPUs (AMD EPYC).", "starts for a second search with the learned potential PET-MAD and D3(BJ) (82 atoms): 193 s on 8 vCPUs (AMD EPYC).", "searches for saddles and their ends with a learned potential, and not DFT (82 atoms): 42 s on one shared H100.", "single points on a second search's paths with the learned potential PET-MAD and D3(BJ) (82 atoms): 21 s on 4 vCPUs (Intel Xeon).", "r²SCAN+rVV10 relaxation, with the learned potential PET-MAD choosing the steps, 7 runs (80 to 82 atoms): 38 to 119 s each on 16 vCPUs (AMD EPYC, Intel Xeon 6975P-C).", "r²SCAN+rVV10 single point, with a search for lower electronic states, 10 runs (80 to 82 atoms): 75 to 183 s each on 16 vCPUs (AMD EPYC, Intel Xeon Platinum 8488C).", "r²SCAN+rVV10 relaxation of a molecule in the DFT code, with the learned potential PET-MAD choosing the steps (2 atoms): 11 s on 8 vCPUs (AMD EPYC).", "r²SCAN+rVV10 single point of a molecule in the DFT code, with a search for lower electronic states (2 atoms): 17 s on 8 vCPUs (AMD EPYC).", "r²SCAN+rVV10 search for saddles and their ends in the DFT code, with the learned potential PET-MAD choosing the steps (82 atoms): 930 s on 16 vCPUs (AMD EPYC).", "search for the lowest product with the learned potential PET-MAD and D3(BJ) (82 atoms): 129 s on 16 vCPUs (Intel Xeon).", "first guesses at the step's saddles with the learned potential PET-MAD and D3(BJ) (82 atoms): 191 s on 16 vCPUs (Intel Xeon).", "relaxations with a learned potential, and not DFT (82 atoms): 87 s on one shared H100.", "checks of the proposed structures with the learned potential PET-MAD and D3(BJ) (82 atoms): 15 s on 8 vCPUs (AMD EPYC).", "rev-vdW-DF2 single point of a molecule in the DFT code, with a search for lower electronic states (2 atoms): 9 s on 8 vCPUs (AMD EPYC).", "RPBE single point of a molecule in the DFT code, with a search for lower electronic states (2 atoms): 6 s on 8 vCPUs (AMD EPYC).", "HSE06-D3(BJ) single point of a molecule in the DFT code, with a search for lower electronic states (2 atoms): 12 s on 8 vCPUs (AMD EPYC).", "ωB97M-V single point of a molecule in the DFT code, with a search for lower electronic states (2 atoms): 30 s on 8 vCPUs (AMD EPYC).", "rev-vdW-DF2 single point, with a search for lower electronic states (80 atoms): 45 s on 16 vCPUs (AMD EPYC).", "RPBE single point, with a search for lower electronic states (80 atoms): 48 s on 16 vCPUs (AMD EPYC).", "HSE06-D3(BJ) single point, with a search for lower electronic states (80 atoms): 22 s on one H200.", "ωB97M-V single point, with a search for lower electronic states (80 atoms): 58 s on one H100.", "rev-vdW-DF2 single points on 3 structures in the DFT code, with a search for lower electronic states (82 atoms): 157 s on 16 vCPUs (AMD EPYC).", "RPBE single points on 3 structures in the DFT code, with a search for lower electronic states (82 atoms): 123 s on 16 vCPUs (AMD EPYC).", "HSE06-D3(BJ) single points on 3 structures in the DFT code, with a search for lower electronic states (82 atoms): 57 s on one H200.", "ωB97M-V single points on 3 structures in the DFT code, with a search for lower electronic states (82 atoms): 151 s on one H200.", "r²SCAN+rVV10 force constants by finite differences in the DFT code, 4 runs (80 to 82 atoms): 374 to 1,183 s each on 16 vCPUs (AMD EPYC, Intel Xeon).", "r²SCAN+rVV10 force constants by finite differences in the DFT code (2 atoms): 25 s on 8 vCPUs (AMD EPYC)."]}